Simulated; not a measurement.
{"property": "adsorption energy", "adsorbate": "RuO4", "adsorbate_name": "ruthenium tetroxide", "adsorbate_formula": "O4Ru", "surface": "W(110), with half a layer of O in threefold hollows (2×1)", "series": ["Adsorption of compounds of Ru on W(110), with half a layer of O in threefold hollows (2×1), changing the ligands", "Adsorption of RuO4 on metals with adsorbed O, changing the metal, with its usual cover of O"], "definition": "The energy of the slab with one adsorbate, less those of the relaxed clean slab and the free adsorbate, so that a negative one means binding. It has no zero-point, thermal or spin–orbit term.", "method": "Plane-wave PAW DFT, with a dipole correction and Gaussian smearing of 0.2 eV, extrapolated to none. r²SCAN+rVV10 relaxed the slabs at a cutoff of 570 eV with a Γ-centred 3×3 mesh. rev-vdW-DF2 and vdW-DF2 each relaxed the lowest structure and its references again, with no search of its own (so a looser form may be lower in it) and with the slab scaled to its own lattice, at 510 eV (570 for vdW-DF2). The free adsorbate is in a box, at Γ with 0.01 eV of smearing. The DFT code's cutoffs are the middle of a smooth edge, and its single points have its search for lower electronic states. The slab's runs have no spin, and that with the adsorbate was tested for a magnetic state.", "slab": "The slab was cut from the bulk crystal, with 4 atomic layers. The lowest 2 are held at the bulk's places. Its cell has 64 W and 8 O, and one adsorbate on one side, which is 0.88 per nm².", "search": "The learned potential PET-MAD with D3 and another learned potential proposed poses from 208 starts and 48 further moves. DFT took a few steps in 18 trials, and went on to relax 8. The search was for the whole molecule, and didn't look for its reactions, whose products may lie much lower. One of DFT's starts was a structure from a separate study on the same slab. Starts were put in contact, so a barrier may lie between the gas and a structure here.", "known_errors": "This sort of face wasn't checked against measurements. On others r²SCAN+rVV10 mostly bound small adsorbates too strongly, with mean errors of 23% for atoms, radicals and CO on bare metals, 31% for other molecules there and 41% on bare conducting compounds. Against the RPA on its own structures, on Cu, Ru, Mo and TiN, r²SCAN+rVV10 bound molecules more strongly by 0.42 eV on average (44%, in 38 cases), and atoms and radicals by 0.45 eV (12%, in 17). rev-vdW-DF2 did so by 21% and 13%. In 70 random cases, two searches that were at least as thorough as this one differed by over 0.05 eV in five (by up to 1.2 eV, or about 50%), and in a sixth only one of them found a minimum with the molecule whole. So a lower structure is missed in a few per cent or more. In 25 cases, 1.3 to 2 times the area moved the energy by 0.02 eV on average (1%), and 0.19 at most. On ten metallic faces two more held layers moved CO's and O's energies by 0.06 eV on average (2%), and by 0.13 at most.", "doubts": ["Some of these results are doubtful; see the notes after them."], "adsorption_energy_eV": {"r²SCAN+rVV10": -7.4, "rev-vdW-DF2": -6.5, "vdW-DF2": null}, "why_null": {"vdW-DF2": "It didn't keep this form in that functional. It is split into ORu (with no bond to the surface) and 3 × O (bonded to the surface's W). Within the adsorbate 3 Ru–O bonds opened. Within the slab 2 W–O bonds opened and 2 W–O bonds formed."}, "agreement": "The 2 functionals agree on the sign. They span 0.90 eV, or 12% of r²SCAN+rVV10's value.", "lower_product_from_another_start": {"about": "So in r²SCAN+rVV10 the whole adsorbate is at best metastable. The barrier to this wasn't calculated and may be high, and other products may lie lower.", "binding": "It is split into O2Ru (bonded to the surface's W) and 2 × O (bonded to the surface's W). Within the adsorbate 2 Ru–O bonds opened.", "energy_from_the_same_zero_eV": {"r²SCAN+rVV10": -10.0, "rev-vdW-DF2": -8.94, "vdW-DF2": null}, "why_null": {"vdW-DF2": "It didn't keep this form in that functional. It is split into ORu (bonded to the surface's W) and 3 × O (bonded to the surface's W). Within the adsorbate 3 Ru–O bonds opened."}}, "in_r²SCAN+rVV10": {"geometry": {"about": "A bond here is a distance within 0.4 Å of the sum of two covalent radii, or 0.3 Å with H.", "binding": "3 of its O are each bonded to 3 W of the surface. Within the slab 2 W–O bonds opened and 2 W–O bonds formed.", "bonds_to_the_surface": {"adsorbate O (which had bonds to 1 Ru) to surface W (which had 1 O among its neighbours)": {"ang": [2.06, 2.07, 2.13, 2.14, 2.19], "bond_index_ICOBI": [0.46, 0.44, 0.38, 0.38, 0.35]}, "adsorbate O (which had bonds to 1 Ru) to surface W (which had 2 O among its neighbours)": {"ang": [2.07, 2.19, 2.21, 2.26], "bond_index_ICOBI": [0.43, 0.35, 0.33, 0.29]}}, "height_of_its_lowest_O_over_the_outermost_O_ang": 0.12, "its_most_changed_bonds_free_and_adsorbed_ang": {"Ru–O": [[1.682, 2.092], [1.682, 2.081], [1.682, 2.061], [1.682, 1.634]]}, "largest_move_in_the_slab_but_for_H_ang": {"O": 2.81}, "shortest_distance_to_its_periodic_images_ang": 8.34}, "parts_of_the_energy_eV": {"straining_the_slab": 0.77, "straining_the_adsorbate": 8.34, "joining_the_two_in_those_shapes": -16.51}, "rVV10's_term_within_the_whole_eV": -0.6, "bader_charges_e": {"net_on_the_adsorbate's_atoms": -2.48, "at_its_closest_bonds_before_and_after": {"surface W (which had 1 O among its neighbours)": [0.38, 0.71], "adsorbate O (which had bonds to 1 Ru)": [-0.61, -1.12], "surface W (which had 2 O among its neighbours)": [0.64, 0.99]}}, "dipole_of_the_free_adsorbate_debye": 0.0, "work_function_clean_and_covered_eV": [5.13, 5.34], "d_band_centre_of_the_clean_site_from_the_fermi_level_eV": {"W": -0.18}, "vibrations": {"about": "Harmonic and unscaled. The slab is fixed. Modes against the surface are rough, and those under 100 cm⁻¹ aren't listed.", "free_per_cm": [987, 986, 986, 966, 363, 363, 363, 336, 336], "adsorbed_per_cm": [996, 553, 533, 523, 467, 440, 412, 405, 378, 338, 208, 180, 176], "change_of_zero_point_energy_on_adsorption_eV": 0.0}, "other_relaxed_structures": [{"binding": "2 of its O are each bonded to 1 W of the surface; 1 of its O is bonded to 2 W of the surface.", "closest_bonds": ["adsorbate O (which had bonds to 1 Ru) to surface W (which had 1 O among its neighbours), 1.89 Å", "adsorbate O (which had bonds to 1 Ru) to surface W (which had 2 O among its neighbours), 1.96 Å"], "energy_from_the_same_zero_eV": -4.05}], "structure": {"about": "In Å, from the slab's nearest atom, with z along the outward normal.", "cell_ang": [[10.951, 0.0, 0.0], [-3.65, 10.325, 0.0], [0.0, 0.0, 25.0]], "adsorbate": ["Ru -0.85 2.57 2.72", "O -0.78 2.52 4.35", "O -1.16 1.02 1.37", "O -2.15 3.45 1.37", "O 0.46 3.38 1.31"], "nearest_atoms_of_the_slab": ["W 0.00 0.00 0.00", "W -0.95 2.58 -0.08", "W 1.87 2.51 0.06", "W -1.95 5.16 0.02", "W 0.86 5.09 -0.01", "W -3.64 2.55 0.01", "W -2.67 -0.05 0.06", "O 1.48 0.83 1.20", "O -0.46 6.03 1.19", "O 3.28 3.48 1.22", "O -4.99 3.49 1.18", "O -4.05 0.87 1.20", "W -4.57 5.12 0.01", "O -3.19 -1.72 1.18", "W 0.05 3.83 -2.21", "W -2.71 3.82 -2.22", "W -1.80 1.22 -2.23", "W 3.49 5.20 0.04"]}}, "as_the_other_functionals_relaxed_it": {"rev-vdW-DF2": {"lattice_longer_by_percent": 0.3, "bond_from_its_O_to_W_ang": 2.07}}, "orbital_levels_from_the_vacuum_eV": {"about": "An empty level within 1.2 eV of the vacuum is left out.", "r²SCAN+rVV10": {"free_adsorbate": {"highest_filled": -9.23, "lowest_empty": -5.73}}}, "notes_on_the_results": {"doubts": ["It counts as whole, but has 3 Ru–O bonds stretched by over 18%, and so has gone part of the way to a reaction."]}, "runs_below": "They are those on the slab with its adsorbate, and any that ran out of memory. The references' had like inputs, and are left out with their warnings. The first steps were stopped after six on purpose, which the DFT code can call a failure.", "run_times": ["relaxations with a learned potential, and not DFT (77 atoms): 28 s on one shared H100.", "search for poses with the learned potential PET-MAD-S 1.6.0 and D3 (77 atoms): 710 s on 16 vCPUs (AMD EPYC).", "r²SCAN+rVV10 first steps from several poses in the DFT code, 5 runs (77 atoms): 892 to 1,839 s each on 8 vCPUs (AMD EPYC, Intel Xeon).", "r²SCAN+rVV10 relaxation, 9 runs (77 atoms): 237 to 6,187 s each on 8 vCPUs (AMD EPYC, Intel Xeon).", "r²SCAN+rVV10 forces at displaced structures, for vibrations, in the DFT code (77 atoms): 4,915 s on 8 vCPUs (Intel Xeon).", "r²SCAN+rVV10 single point (77 atoms): 790 s on 16 vCPUs (AMD EPYC).", "r²SCAN+rVV10 single point, 2 runs (77 atoms): 393 to 418 s each on 8 vCPUs (AMD EPYC).", "run in the DFT code that needed more memory: 485 s on 8 vCPUs (AMD EPYC).", "rev-vdW-DF2 relaxation, 2 runs (77 atoms): 189 to 315 s each on 8 vCPUs (AMD EPYC).", "rev-vdW-DF2 single point, 2 runs (77 atoms): 93 to 104 s each on 8 vCPUs (AMD EPYC).", "vdW-DF2 relaxation, 2 runs (77 atoms): 347 to 409 s each on 8 vCPUs (AMD EPYC, Intel Xeon).", "vdW-DF2 single point, 2 runs (77 atoms): 119 to 214 s each on 8 vCPUs (AMD EPYC, Intel Xeon)."]}